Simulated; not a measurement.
{"formula": "KPt2S3", "space_group": "R-3m", "property": "point defect", "of": {"defect": "Cl on S's site"}, "method": {"name": "r²SCAN supercell at one k-point, searched from several starting structures in PBEsol, corrected for its size, and set against HSE06's band edges", "program": "VASP 6.6.1, with our DFT code for the band edges and the permittivity, and pydefect 0.10.1 for the correction"}, "notes": ["Charges from +1 to −1 were calculated, in a supercell of 48 atoms whose images lie 10.4 Å apart. There, at one mean-value k-point, away from Γ, VASP relaxed nine defect structures with PBEsol, and then, with r²SCAN, the best at each charge that the defect held. A relaxation stops, often at its first step in the second functional, once it is predicted to gain under 4 meV more in the first or 8 meV in the second, and that gain is counted. One that runs out of steps may have up to 50 meV left. The size correction (after Kumagai and Oba) uses a static permittivity of 5.4 to 13.2 by axis.", "Cl₂ is taken as no richer than at 1000 K and 1 bar, and all else is at 0 K.", "Only the nearest neighbours are listed, so longer bonds may be left out.", "The remaining notes are on the crystal's structure and ground state.", "The gap in r²SCAN is typically 20 to 30% too narrow, by our tests."], "values": {"host_band_gap_eV": 2.12, "stable_charges": [1, 0, -1], "transition_levels": [{"charges": "+1/0", "above_valence_band_eV": 1.15, "below_conduction_band_eV": 0.96}, {"charges": "0/-1", "above_valence_band_eV": 1.79, "below_conduction_band_eV": 0.32}], "formation_energy_with_fermi_level_at_valence_band_top_eV": {"+1": 1.22, "0": 2.37, "-1": 4.17}, "formation_energy_with_fermi_level_in_mid_gap_eV": 2.28, "growth_for_these_energies": {"favours_the_defect": "most", "chemical_potentials_from_elements_at_0_K_eV": {"Cl": -2.05, "S": -0.26}, "in_equilibrium_with": ["solid KCl from the Materials Project", "solid PtS from the Materials Project"]}, "unpaired_electrons": {"+1": 0, "0": 1, "-1": 0}, "capture_of_a_carrier": {"charge_before": 0, "captures": "hole", "zero_phonon_line_eV": 1.15, "relaxation_energy_eV": 0.49, "mean_phonon_energy_meV": 23, "huang_rhys_factor": 20.9, "classical_barrier_to_nonradiative_capture_eV": 0.23, "emission_peak_if_radiative_eV": 0.66, "emission_width_at_300_K_eV": 0.39}}, "structure": {"cell": {"a": 7.087, "c": 19.208}, "sites": [["K", "6c", 0, 0, 0.194], ["Pt", "3a", 0, 0, 0], ["Pt", "9e", 0.5, 0, 0], ["S", "18h", 0.1704, 0.8296, 0.0613]], "relaxed_in": "r²SCAN", "starting_structure": "a measured one from the Crystallography Open Database"}, "ground_state": {"method": "r²SCAN", "program": "our DFT code", "energy_above_hull_meV_per_atom": 0, "magnetic_order": "none"}, "notes_on_the_results": {"notes": ["Aligned by the mean electrostatic potential, HSE06's valence-band top lies 0.47 eV below r²SCAN's, and its conduction-band bottom 0.25 eV above r²SCAN's, whose gap is 1.40 eV with the supercell's settings. These values leave out spin–orbit coupling, which narrows the ground state's gap by 0.10 eV. Unless it is said below, a deep level stays put while those edges move, so its depth changes by that edge's shift.", "At a charge of +1, it has 3 Pt at 2.42 to 2.55 Å, where S had 3 Pt at 2.34 to 2.40 Å. At a charge of 0, with one unpaired electron and 79% of the atoms' spin on one Pt and one S, it has 2 Pt at 2.40 Å, where S had 3 Pt at 2.34 to 2.40 Å (of which 1 Pt is now 3.03 Å away), and lies 0.6 Å off the site. At a charge of −1, it has 2 Pt at 2.41 Å, where S had 3 Pt at 2.34 to 2.40 Å (of which 1 Pt is now 3.15 Å away), and lies 0.8 Å off the site.", "At a charge of 0 the defect can capture a hole from the valence-band top, which frees 1.15 eV. The atoms then move, by 5.4 amu^½ Å in mass-weighted distance, and give 0.49 eV to phonons, so the emission peaks at 0.66 eV. Of that relaxation, 0.04 eV is the correction for the cell's size, mostly for the ions' polarisation beyond it. The motion and its forces are only those within the cell. By the forces that set off that motion, the phonons' mean energy is 23 meV, and so the Huang–Rhys factor is 21. That makes the band 0.25 eV wide at half its height in the cold, and 0.39 eV at 300 K. The two states' parabolas cross 0.23 eV up, which is the classical barrier to capture without light. Any error in HSE06's gap passes into these energies. Stiff modes rule the phonons' mean energy, so the Huang–Rhys factor is a lower bound. In our tests in GaN, this method's emission peaks were 0.15 to 0.9 eV too low."], "on_the_method": {"known_error": "Twenty donors' levels were 0.15 eV from measured ones on average, but the seven deeper than 0.1 eV were 0.4 off and the worst 1.4; formation energies were 0.5 eV off for Schottky and Frenkel pairs, nearly all in halides, and a like calculation of neutral oxygen vacancies was 0.8 eV off."}}, "run_times": {"this_property": ["Our DFT code, r²SCAN single point (12 atoms, 50 k-points): 4 s on 4 vCPUs (Intel Xeon 6975P-C).", "Our DFT code, HSE06 single point (12 atoms, 4×4×4 k-mesh): 22 s on 16 vCPUs (AMD EPYC).", "Our DFT code, r²SCAN single point with band energies (12 atoms, 4×4×4 k-mesh, bands at 4 k-points): 9 s on 4 vCPUs (Intel Xeon).", "Our DFT code, r²SCAN DFPT Γ-point phonons, permittivity and Born charges with their ground state (12 atoms, 108 k-points, further k-points of its own for the field's response): 56 s on 16 vCPUs (AMD EPYC).", "pydefect, finite-size charge corrections, 10 runs: 1 to 3 s each on 4 vCPUs (AMD EPYC), summing to 20 s.", "Its runs, timed or not, include those on the perfect crystal, and any on an element, but not those behind its hull of competing phases."]}}